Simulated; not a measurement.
{"formula": "Ta6Mo5Cr", "space_group": "Immm", "property": "magnetic ground state among collinear orders", "method": {"name": "r²SCAN", "program": "dft", "known_error": "On metals of V to Ni other than oxides and halides in our tests, it told rightly whether a magnet has a net moment or is an antiferromagnet in 82 of 96, made strong magnets' net moments 14% too large on average, and gave moments to 13 of 22 that have no magnetic order. Its competing phases and elements may have used any of our builds. Put on one zero, their energies agreed within 0.13 meV per atom in nine of ten, but about one magnetic run in fifty ended in another state."}, "notes": ["The moments are spins alone, and a site's is that within a sphere whose radius is about 0.4 of its atom's shortest bond.", "A label such as Ta1 counts that element's sites, in the structure's order.", "The values with spin–orbit coupling rest on a further run, with no atom moved and the spins started along c. All the others leave it out.", "r²SCAN puts the magnetic metals Cr, Fe and Co too low in energy beside many of their compounds, so one that has been made can seem unstable, most of all where that element is among its competing phases.", "Plain r²SCAN's moments in the antiferromagnetic metals that we tested were about right where the measured ones are large, but 1 to 2 μB too high where those are about 2 μB or less. Plain r²SCAN also gives moments, small or large, to many metals that have no magnetic order."], "caution": "Some of these results are doubtful; see the notes after them.", "structure": {"cell": {"a": 4.532, "b": 6.413, "c": 13.638}, "sites": [["Ta", "4g", 0, 0.2471, 0], ["Ta", "8l", 0, 0.2513, 0.3325], ["Mo", "2b", 0, 0.5, 0.5], ["Mo", "4i", 0, 0, 0.1674], ["Mo", "4j", 0.5, 0, 0.3374], ["Cr", "2c", 0.5, 0.5, 0]], "relaxed_in": "r²SCAN", "starting_structure": "a calculated one from the Alexandria database"}, "values": {"magnetic_order": "antiferromagnetic", "kind_of_order_is_decided_in_this_method": true, "net_moment_μB_per_formula_unit": 0.0, "site_moments_μB": {"Ta1": [0.13, -0.13], "Ta2": [0.05, -0.05], "Mo3": [0.09, -0.09], "Cr": [2.43, -2.43]}, "with_spin_orbit": {"sizes_of_spin_moments_μB": {"Cr": 2.42}}, "without_it_on_the_same_k_points": {"sizes_of_spin_moments_μB": {"Cr": 2.42}}, "list_of_orders": [{"order": "the ground state's order (spins opposed in none of the Cr–Cr pairs at 4.53 Å, all at 6.42 Å and half at 7.87 Å)", "energy_meV_per_magnetic_atom": -70}, {"order": "spins opposed in all of the Cr–Cr pairs at 4.53 Å, all at 6.42 Å and half at 7.87 Å", "energy_meV_per_magnetic_atom": -52}, {"order": "spins opposed in none of the Cr–Cr pairs at 4.53 Å, none at 6.42 Å and all at 7.87 Å", "energy_meV_per_magnetic_atom": -41}, {"order": "spins opposed in all of the Cr–Cr pairs at 4.53 Å, none at 6.42 Å and half at 7.87 Å", "energy_meV_per_magnetic_atom": -37}, {"order": "parallel spins", "energy_meV_per_magnetic_atom": 0}]}, "ground_state": {"method": "r²SCAN", "program": "dft", "energy_above_hull_meV_per_atom": 24}, "notes_on_the_results": {"notes": ["By their coarse meshes of k-points, the list's energies can be several meV off.", "Spins are parallel out to 4.53 Å, and opposed in all of the Cr–Cr pairs at 6.41 Å and in all at 7.85 Å. The spins form alternating (011) layers, 5.8 Å apart.", "This is the lowest state found from six collinear starts. The list's distances and energies, per Cr, are from rougher runs with fewer k-points, on the structure relaxed from parallel spins. With the two compared states relaxed and with the full k-points, this state lies 78 meV per Cr below parallel spins. The list leaves out the state without moments, which lies at +193."]}}